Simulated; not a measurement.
{"formula": "Mn4FeCo3", "space_group": "Immm", "property": "relaxed structure and formation energy", "method": {"name": "r²SCAN", "program": "dft", "known_error": "On magnetic metals in our tests, it missed measured formation enthalpies by 0.08 eV per atom and volumes by 2% on average. Its competing phases and elements may have used one too. Put on one zero, their energies agreed within 0.13 meV per atom in nine of ten, but about one magnetic run in fifty ended in another state."}, "notes": ["The hull is built from a list of measured and predicted phases of these elements, in the same method. Most of those were relaxed by a learned potential and then loosely by DFT, which in a few left the potential's cell as it was.", "In our tests the cohesive energies of 22 transition metals missed by 0.4 eV per atom on average, and a compound carries its elements' errors in proportion.", "The states at the Fermi level are averaged over about 0.1 eV.", "A label such as Mn1 counts that element's sites, in the structure's order.", "The formation energy is relative to antiferromagnetic δ-Mn (lower in r²SCAN than its usual form), ferromagnetic bcc Fe and ferromagnetic fcc Co (lower in r²SCAN than its usual form).", "Our list of phases has no other structure of this formula, so none was compared.", "r²SCAN puts the magnetic metals Cr, Fe and Co too low in energy beside many of their compounds, so one that has been made can seem unstable, most of all where that element is among its competing phases. In our tests, the formation energies of CoSb, Co₂P, Zr₂Co, HfCo₂, FeGe, FeSi and Cr₃Si lay about 0.1 to 0.2 eV per atom above measured ones, but those of Pt's alloys with Cr or Fe (CrPt₃, FePt, FePt₃ and Fe₃Pt) lay about as far below.", "r²SCAN can give a metal moments that are too large, or that the real one lacks, and can choose the wrong order.", "r²SCAN's large moments on Mn made several metals' volumes over 5% too large in our tests."], "values": {"formation_energy_eV_per_atom": -0.168, "energy_above_hull_meV_per_atom": 58, "cohesive_energy_eV_per_atom": 4.14, "band_gap_eV": 0.0, "states_at_fermi_level_per_eV_per_atom": 0.25, "unenhanced_sommerfeld_coefficient_mJ_per_K2_per_mol_of_atoms": 0.58, "density_g_per_cm3": 7.76, "volume_Å3_per_atom": 12.09, "magnetic_order": "antiferromagnetic", "kind_of_order_is_decided_in_this_method": true, "net_moment_μB_per_formula_unit": 0.0, "dimensions_of_bonding": 3, "is_polar": false, "nearest_neighbours_Å": {"Mn–Co": 2.46, "Fe–Co": 2.48, "Mn–Mn": 2.51}, "neighbours": {"Mn1": "10 Mn (6 at 2.51 to 2.53 and 4 at 2.91 to 2.93 Å) and 4 Co (2 at 2.53 and 2 at 2.88 Å)", "Mn2": "6 Co (2 at 2.46 and 4 at 2.51 Å), 6 Mn (2 at 2.53, 2 at 2.91 and 2 at 2.93 Å) and 2 Fe at 2.84 Å", "Fe": "8 Co (4 at 2.48 and 4 at 2.51 Å), 4 Mn at 2.84 Å and 2 Fe at 2.93 Å", "Co1": "4 Mn at 2.46 Å, 4 Fe at 2.51 Å and 6 Co (4 at 2.85 and 2 at 2.93 Å)", "Co2": "2 Fe at 2.48 Å, 8 Mn (4 at 2.51, 2 at 2.53 and 2 at 2.88 Å) and 4 Co (2 at 2.85 and 2 at 2.93 Å)"}, "lowest_mixture_of_other_formulas": [{"formula": "Mn2Co", "space_group": "I4/mmm", "share_of_atoms": 0.724, "formation_energy_eV_per_atom": -0.227, "structure_is_from": "our own calculations"}, {"formula": "MnFe5Co6", "space_group": "Immm", "share_of_atoms": 0.207, "formation_energy_eV_per_atom": -0.233, "structure_is_from": "Alexandria"}, {"formula": "Fe9Co7", "space_group": "Pm-3m", "share_of_atoms": 0.069, "formation_energy_eV_per_atom": -0.205, "structure_is_from": "the Materials Project"}], "energy_above_that_mixture_meV_per_atom": 58}, "structure": {"cell": {"a": 2.934, "b": 4.081, "c": 16.163}, "sites": [["Mn", "4i", 0, 0, 0.2507], ["Mn", "4j", 0.5, 0, 0.3781], ["Fe", "2a", 0, 0, 0], ["Co", "2c", 0.5, 0.5, 0], ["Co", "4j", 0.5, 0, 0.1234]], "relaxed_in": "r²SCAN", "before_relaxation": {"source": "a calculated one from the Alexandria database", "space_group": "C2/m", "cell": {"a": 16.319, "b": 2.751, "c": 4.105, "beta": 97.77}, "sites": [["Mn", "4i", 0.129, 0, 0.5648], ["Mn", "4i", 0.247, 0, 0.2335], ["Fe", "2a", 0, 0, 0], ["Co", "2d", 0, 0.5, 0.5], ["Co", "4i", 0.3777, 0, 0.941]]}}, "notes_on_the_results": {"notes": ["DFT reaches this structure both by itself and after a learned potential has taken the relaxation's first steps. No distortion of lower symmetry was looked for, except any that an order of spins or orbitals brings, so the crystal may be unstable against one.", "The crystal's relaxation began in space group C2/m with 8 atoms in the primitive cell, and ended within 0.03 Å of the higher symmetry of space group Immm.", "It has no gap, as the valence and conduction bands overlap, by at least 0.65 eV."]}, "run_times": {"relaxation_and_ground_state": ["The learned potential PET-OMat, first guess at the structure, which DFT may not use (8 atoms): 8 s on 4 vCPUs (Intel Xeon).", "r²SCAN single point, 23 runs (spin-polarised): from 10 s (8 atoms, 120 k-points) to 85 s (16 atoms, 240 k-points, light settings) on 4 vCPUs, summing to 12 min.", "r²SCAN single point, 6 runs (spin-polarised): from 14 s to 42 s (both of those: 16 atoms, 240 k-points, light settings) on 16 vCPUs, summing to 2.2 min.", "r²SCAN single point, 2 runs (16 atoms, 240 k-points, spin-polarised, light settings): 3 s each on one H100 GPU.", "r²SCAN relaxation, 3 runs (8 atoms, spin-polarised): from 23 s (160 k-points, 2 steps) to 1.7 min (480 k-points, 10 steps) on 4 vCPUs, summing to 2.5 min.", "r²SCAN relaxation, 3 runs (spin-polarised): from 19 s (16 atoms, 220 k-points, 4 steps) to 8.6 min (16 atoms, 224 k-points, 13 steps) on 16 vCPUs, summing to 9.4 min.", "r²SCAN relaxation, 2 runs (16 atoms, spin-polarised): 5 s (220 k-points, 7 steps) and 34 s (216 k-points, 16 steps) on one H100 GPU.", "r²SCAN single point, with its SCF unconverged, 37 runs (spin-polarised, light settings): from 2.4 min (8 atoms, 480 k-points) to 20 min (16 atoms, 240 k-points) on 4 vCPUs, summing to 4.7 h.", "r²SCAN single point, 31 runs (spin-polarised, light settings): from 47 s to 4.7 min (both of those: 8 atoms, 480 k-points) on 16 vCPUs, summing to 62 min.", "r²SCAN single point, 5 runs (spin-polarised, light settings): from 99 s (16 atoms, 240 k-points) to 3.4 min (8 atoms, 480 k-points) on 4 vCPUs, summing to 10 min.", "r²SCAN single point, 12 runs (spin-polarised, light settings): from 21 s (8 atoms, 480 k-points) to 4.1 min (16 atoms, 240 k-points) on one H100 GPU, summing to 13 min.", "r²SCAN single point with band energies, 2 runs (16 atoms, 432 k-points, spin-polarised): 86 s (bands at 32 k-points) and 2.0 min (bands at 234 k-points) on 4 vCPUs.", "r²SCAN single point with band energies, 3 runs (16 atoms, 432 k-points, spin-polarised): from 4 s (bands at 56 k-points) to 5 s (bands at 352 k-points) on one H100 GPU, summing to 14 s.", "Together these used 40 vCPU-hours and 14 min of an H100."]}}